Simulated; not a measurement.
{"formula": "Mn(BH4)2", "space_group": "I4_1/acd", "property": "magnetic ground state among collinear orders", "method": {"name": "r²SCAN", "program": "dft", "known_error": "On insulators without a U in our tests, it told rightly whether a magnet has a net moment or is an antiferromagnet in 124 of 135, missed measured ordered moments by 0.4 μB on average, and gave an order to 9 of 22 that really have none. Its competing phases and elements may have used any of our builds. Put on one zero, their energies agreed within 0.13 meV per atom in nine of ten, but about one magnetic run in fifty ended in another state."}, "notes": ["The moments are spins alone, and a site's is that within a sphere whose radius is about 0.4 of its atom's shortest bond.", "The measured crystal that matches it was made under high pressure, and may be only metastable at normal pressure."], "caution": "Some of these results are doubtful; see the notes after them.", "structure": {"origin_choice": 2, "cell": {"a": 7.534, "c": 12.436}, "sites": [["Mn", "8b", 0, 0.25, 0.125], ["B", "16e", 0.0352, 0, 0.25], ["H", "32g", 0.0611, 0.0038, 0.8294], ["H", "32g", 0.1197, 0.1184, 0.9954]], "relaxed_in": "r²SCAN", "starting_structure": "a measured one from the Crystallography Open Database"}, "values": {"magnetic_order": "antiferromagnetic", "kind_of_order_is_decided_in_this_method": true, "net_moment_μB_per_formula_unit": 0.0, "site_moments_μB": {"Mn": [4.0, -4.0]}, "list_of_orders": [{"order": "the ground state's order (spins opposed in all of the Mn–Mn pairs at 4.88 Å, none at 5.33 Å and none at 6.22 Å)", "energy_meV_per_magnetic_atom": -41}, {"order": "spins opposed in half of the Mn–Mn pairs at 4.88 Å, all at 5.33 Å and all at 6.22 Å", "energy_meV_per_magnetic_atom": -40}, {"order": "spins opposed in half of the Mn–Mn pairs at 4.88 Å, all at 5.33 Å and none at 6.22 Å", "energy_meV_per_magnetic_atom": -22}, {"order": "spins opposed in half of the Mn–Mn pairs at 4.88 Å, half at 5.33 Å and all at 6.22 Å", "energy_meV_per_magnetic_atom": -22}, {"order": "parallel spins", "energy_meV_per_magnetic_atom": 0}]}, "ground_state": {"method": "r²SCAN", "program": "dft", "energy_above_hull_meV_per_atom": 2}, "notes_on_the_results": {"notes": ["By their coarse meshes of k-points, the list's energies can be several meV off.", "Its volume ends 6% smaller than in the measured structure from which it began, which is beyond the usual error.", "Spins are opposed in all of the Mn–Mn pairs at 4.88 Å and in none at 5.33 Å. The spins form alternating (001) layers, 3.1 Å apart.", "This is the lowest state found from nine collinear starts. The list's distances and energies, per Mn, are from rougher runs with fewer k-points, on the structure relaxed from parallel spins. With the full k-points, and relaxed only where that promised a gain, this state lies 41 meV per Mn below parallel spins. Relaxing this order promised next to no gain, so its structure is the one to which the parallel start relaxed. The list leaves out further states, from −22 up.", "Without a U, the gap in r²SCAN of a compound with moments on an open d shell can be several times too narrow."]}}